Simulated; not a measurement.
{"formula": "BaTeO4", "space_group": "P2_1/c", "property": "electric field gradients and quadrupole couplings", "method": {"name": "r²SCAN", "program": "dft", "known_error": "In our tests on 74 crystals, 83 quadrupole couplings of various elements lay typically 10% from the measured ones, and within 25% four times in five, though small ones can be far off."}, "notes": ["The gradients are for atoms at rest. Vzz is the tensor's principal value of largest size. A coupling is the size of eQVzz/h, for the isotope's tabulated quadrupole moment Q (Stone, IAEA, INDC(NDS)-0833, 2021). A site's number counts its element's sites in the structure's order.", "Spin–orbit coupling is left out, which can move the gradients at and beside Te. In our tests it moved some heavy elements' by next to nothing, and Bi's in Bi₂Se₃ by over half.", "The remaining notes are on the crystal's structure and ground state.", "The gap in r²SCAN is typically 20 to 30% too narrow, by our tests."], "caution": "Some of these results are doubtful; see the notes after them.", "values": {"sites": {"Ba": {"Vzz_1e21_V_per_m2": -10.3, "asymmetry": 0.79, "isotope": "137Ba", "quadrupole_coupling_size_MHz": 58.6, "highest_NQR_line_MHz": 32.2}, "Te": {"Vzz_1e21_V_per_m2": 10.7, "asymmetry": 0.6}, "O1": {"Vzz_1e21_V_per_m2": 13.3, "asymmetry": 0.17, "Vzz_axis": "towards a neighbouring Te", "isotope": "17O", "quadrupole_coupling_size_MHz": 8.21, "highest_NQR_line_MHz": 2.45}, "O2": {"Vzz_1e21_V_per_m2": -10.1, "asymmetry": 0.99, "isotope": "17O", "quadrupole_coupling_size_MHz": 6.23, "highest_NQR_line_MHz": 1.65}, "O3": {"Vzz_1e21_V_per_m2": -10.6, "asymmetry": 0.98, "isotope": "17O", "quadrupole_coupling_size_MHz": 6.56, "highest_NQR_line_MHz": 1.74}, "O4": {"Vzz_1e21_V_per_m2": 13.4, "asymmetry": 0.17, "Vzz_axis": "towards a neighbouring Te", "isotope": "17O", "quadrupole_coupling_size_MHz": 8.29, "highest_NQR_line_MHz": 2.47}}}, "structure": {"cell": {"a": 5.957, "b": 5.045, "c": 14.485, "beta": 110.81}, "sites": [["Ba", "4e", 0.1523, 0.1885, 0.1619], ["Te", "4e", 0.4163, 0.2492, 0.4329], ["O", "4e", 0.1089, 0.1438, 0.3529], ["O", "4e", 0.286, 0.5687, 0.4744], ["O", "4e", 0.3912, 0.0746, 0.5537], ["O", "4e", 0.4911, 0.1303, 0.827]], "relaxed_in": "r²SCAN", "starting_structure": "a measured one from the Crystallography Open Database"}, "ground_state": {"method": "r²SCAN", "program": "dft", "energy_above_hull_meV_per_atom": 0, "magnetic_order": "none"}, "notes_on_the_results": {"notes": ["By Löwdin's projections, O1's p orbital along the axis of Vzz holds 1.45 electrons, and the two across it 1.80 each on average; O3's p orbital along the axis of Vzz holds 1.87 electrons, and the two across it 1.58 each on average; O4's p orbital along the axis of Vzz holds 1.45 electrons, and the two across it 1.80 each on average. These counts move charge from anions to cations, so they compare only between sites with like neighbours, and to about 0.03 electron. In our tests such counts followed large changes of a gradient, but not always those of about 10%.", "Where the asymmetry is near 1, Vzz's sign and axis say little."]}, "run_times": {"this_property": ["r²SCAN single point with electric field gradients (24 atoms, 100 k-points): 12 s on 16 vCPUs (AMD EPYC).", "r²SCAN single point (24 atoms, 100 k-points): 20 s on 16 vCPUs (AMD EPYC).", "Together these used 8.5 vCPU-minutes."]}}